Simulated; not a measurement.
{"formula": "Sr3Sc2O5Se", "space_group": "P4/mmm", "property": "orbital make-up of the electronic states", "method": {"name": "r²SCAN, with Löwdin's projections of the states", "program": "our DFT code", "known_error": "In our tests on 61 crystals, our DFT code and VASP agreed within 0.05 eV on a centre and 1 point on a share nine times in ten, but another choice of orbitals often changes a share by 10 to 60% of itself, and typically moves a centre by 0.1 eV, or by 0.3 for an early metal's d and 0.7 for a metal's p."}, "notes": ["Our DFT code projects the states on free atoms' orbitals, made orthogonal by Löwdin's method, and our own script averages over energy, so counts and shares are approximate.", "A shell's centre is the mean energy of the middle 80% of its filled states, over all its element's atoms, and its marks are the means around their 10% and 90% points. Its count includes its share of the bonds, so a formally empty shell has one too.", "What a shell has below the lowest energy that is counted, as in the 2s bands of N, O and F, is left out, so its count can be short.", "Energies are from the valence-band top, and states are counted down to −12 eV. A shell may have gaps between its marks, so its centre is a mean and needn't be a level. Weight in a distant band can pull a mark far out, and the centre too.", "The shares of the highest filled and the lowest empty state are means over any states that are degenerate with them. Those within 0.3 eV can differ, since a flatter band nearby can outweigh that state.", "The rest of the states lies in shells that aren't named, such as most elements' outer s, or in no orbital, as between the atoms. Most metals' empty p shells aren't projected on, so their neighbours' counts and shares take in part of that weight.", "The empty d shell of Sr is projected on for the shares, and not for the counts.", "The d shells of Sr and Sc are wide enough to take in part of the neighbours' states, so their weight in the filled states can be too high.", "These states are calculated without spin–orbit coupling, which would split Se 4p.", "The remaining notes are on the crystal's structure and ground state.", "The gap in r²SCAN is typically 20 to 30% too narrow, by our tests."], "values": {"filled_shells": {"Sc 3d": {"electrons_per_atom": 1.3, "centre_eV": -3.18, "lower_mark_eV": -3.9, "upper_mark_eV": -2.1}, "O 2p": {"electrons_per_atom": 5.1, "centre_eV": -2.65, "lower_mark_eV": -3.7, "upper_mark_eV": -1.4}, "Se 4p": {"electrons_per_atom": 5.3, "centre_eV": -1.02, "lower_mark_eV": -2.1, "upper_mark_eV": -0.2}}, "shares_within_0.3_eV_of_the_valence_band_top_percent": {"Se 4p": 84, "Sr 4d": 9, "O 2p": 5, "the rest": 2}, "shares_within_0.3_eV_of_the_conduction_band_bottom_percent": {"Sc 3d": 54, "Sr 4d": 33, "O 2p": 2, "the rest": 11}, "shares_of_the_highest_filled_state_percent": {"Se 4p": 85, "Sr 4d": 11, "O 2p": 4}, "shares_of_the_lowest_empty_state_percent": {"Sr 4d": 62, "Sc 3d": 9, "O 2p": 1, "the rest": 28}}, "structure": {"cell": {"a": 4.089, "c": 10.923}, "sites": [["Sr", "1a", 0, 0, 0], ["Sr", "2g", 0, 0, 0.3407], ["Sc", "2h", 0.5, 0.5, 0.1806], ["O", "1c", 0.5, 0.5, 0], ["O", "4i", 0, 0.5, 0.2038], ["Se", "1d", 0.5, 0.5, 0.5]], "relaxed_in": "r²SCAN", "starting_structure": "a calculated one, made by putting other elements into a structure from the Materials Project or the Crystallography Open Database and relaxing it with the learned potential PET-OMat"}, "ground_state": {"method": "r²SCAN", "program": "our DFT code", "energy_above_hull_meV_per_atom": 27, "magnetic_order": "none"}, "run_times": {"this_property": ["Our DFT code, r²SCAN single point with density of states, 2 runs (11 atoms, 108 k-points, 980-point k-mesh for the density of states): 9 to 13 s each on 16 vCPUs (AMD EPYC).", "Of these, the runs added for the analysis of the shells (methods run: r²SCAN) used 3.5 vCPU-minutes.", "Of these, the runs added for the analysis of the band edges (methods run: r²SCAN) used 2.4 vCPU-minutes.", "A calculation may also rest on runs that weren't added for it."]}}